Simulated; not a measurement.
{"formula": "BaCaGaF7", "space_group": "P2/c", "property": "band gap", "method": {"name": "HSE06, without phonons or spin–orbit coupling, but for the values that name the coupling", "program": "dft"}, "structure": {"cell": {"a": 5.4, "b": 5.417, "c": 19.563, "beta": 103.68}, "sites": [["Ba", "4g", 0.1806, 0.2389, 0.4318], ["Ca", "2e", 0, 0.676, 0.25], ["Ca", "2f", 0.5, 0.2061, 0.25], ["Ga", "4g", 0.3203, 0.2268, 0.6193], ["F", "4g", 0.004, 0.2834, 0.942], ["F", "4g", 0.1525, 0.0255, 0.6773], ["F", "4g", 0.2325, 0.3688, 0.309], ["F", "4g", 0.2537, 0.4936, 0.6751], ["F", "4g", 0.3405, 0.0562, 0.064], ["F", "4g", 0.3756, 0.1317, 0.8163], ["F", "4g", 0.4699, 0.4102, 0.5611]], "relaxed_in": "r²SCAN", "starting_structure": "a calculated one from the Materials Project"}, "values": {"band_gap_eV": 8.53, "gap_type": "direct", "valence_top_at": "Γ", "conduction_bottom_at": "Γ", "least_direct_gap_eV": 8.53, "band_gap_with_spin_orbit_eV": 8.53}, "ground_state": {"method": "r²SCAN", "program": "dft", "energy_above_hull_meV_per_atom": 0, "band_gap_eV": 7.12, "magnetic_order": "none"}, "notes_on_the_results": {"notes": ["Spin–orbit coupling doesn't change the gap in r²SCAN on this structure, and so is taken not to change HSE06's."], "on_the_method": {"known_error": "In our tests on 19 halides to which it gave over 6 eV, HSE06 was 2 eV narrower than the measured gap on average."}}, "run_times": {"this_property": ["HSE06 single point with band energies (40 atoms, 12 k-points, bands at 6 k-points): 49 s on 16 vCPUs (AMD EPYC).", "r²SCAN+SOC single point with band energies (40 atoms, 18 k-points, with a search for the band edges over many further k-points): 65 s on 16 vCPUs (AMD EPYC).", "Together these used 30 vCPU-minutes.", "Of these, the runs added for a study of the band edges with spin–orbit coupling (methods run: r²SCAN+SOC) used 17 vCPU-minutes.", "A calculation may also rest on runs that weren't added for it."]}}